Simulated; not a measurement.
{"what": "Decomposition of cyclo[C(CHCHO)CHCHCHCH] in the gas", "formula": "C7H6O", "about": "The first step by which one uncharged molecule falls into two, in the gas, which competes with atomic layer deposition. Routes of several steps, chains of radicals, reactions between molecules and those on surfaces weren't searched, and any of them can be far faster. The molecule is a precursor, a co-reactant or a possible by-product of a cycle that deposits a conductor, and may never have been made. Formulas show which atoms are joined, and no multiple bonds.", "method": {"program": "The DFT code, in Gaussian basis sets, with all electrons and scalar relativity (X2C), but for the values that are marked as in plane waves.", "search": "The learned potential OrbMol-v2 searched each species' shapes, conformers and spins. It also ranked the breaking of every bond outside a ring, and the usual eliminations, in which an atom or group moves through a ring of up to six to another that then leaves. It sought the saddles of up to six with low products. DFT followed the loss of each ligand from a metal, and what the potential found likeliest of the rest. Retro-ene steps, those that break two bonds of a ring, and most within one alkyl group weren't searched.", "structures": "The lowest few forms of each low spin, and the saddles, were relaxed in PBE0-D3(BJ), which also gave the harmonic vibrations. That used x2c-TZVPPall on C and H, and the energies' basis on other atoms.", "energies": "Single points on those structures, each with a search for lower electronic states, in x2c-TZVPPall (quadruple zeta from K on) with added diffuse functions, and with no counterpoise correction. Open shells are unrestricted, and so is a singlet where that lowers it. Each species has the spin that is lowest in ωB97M-V, which is the main method, and a saddle has the molecule's. ωB97M(2) is a double hybrid, which can fail badly for a partly filled d shell.", "CCSD(T)": "On restricted Hartree–Fock orbitals, in x2c-TZVPPall, plus MP2's change on going to x2c-QZVPPall with added diffuse functions. Hf to Hg instead have cc-pwCVTZ-PP and cc-pwCVQZ-PP, with core potentials. The valence is correlated, with any shells just under it. It isn't extrapolated to a complete basis.", "plane_waves": "Four functionals that are used on metals' surfaces are shown for comparison, and enter no rate. They are PAW single points on the same structures and spins, with 10 Å or more between periodic images, and cutoffs centred on 510 or 570 eV. RPBE has no dispersion, and optB88-vdW is close kin to rev-vdW-DF2, so their agreement shows little.", "thermal_terms": "An ideal gas of rigid rotors with unscaled harmonic vibrations, in one conformer. The entropy of modes under about 100 cm⁻¹ is damped by Grimme's formula. All the methods share these terms, and the spin–orbit shift.", "charges_and_bond_orders": "Intrinsic charges come from the DFT code's own form of intrinsic atomic orbitals, and bond orders are Wiberg–Mayer indices in similar orbitals.", "rates": "A channel with a saddle has transition-state theory's rate, with no tunnelling. One without is a rough ceiling, as no path was calculated: the equilibrium constant, times the rate at which its products would rejoin at every collision of hard spheres 5 Å across. That ceiling and kT/h cap every channel. A barrier to rejoining, a change of spin or the need to line up can make the real rate lower by powers of ten. Each is then slowed to 100 Pa of N2 by Lindemann and Hinshelwood's formula, with strong collisions and harmonic states. They're forward rates alone, and an error of 10 kJ/mol changes one 8-fold at 300 °C. The shared entropies' error can be tenfold too, and isn't in the spread."}, "check_against_measurements": "On 36 measured main-group bond enthalpies (nearly all to H, halogens or alkyls, and none of them to Ga or In), ωB97M-V is off by a mean of 10 kJ/mol (3.1%), and passes the marks that were set beforehand. Against 5 measured rates of silanes' and aluminium alkyls' eliminations at high pressure, the rates were off by a mean factor of 18.1 in ωB97M-V, 19.8 in PBE0-D3(BJ) and 86.0 in r²SCAN-D4. As free-energy barriers, in ωB97M-V, 8 differences between them of over 0.2 eV (0.68 on average) were 29% off, and 100% had the right sign. So ωB97M-V missed our pass mark (tenfold, with differences under 50% off and 85% right in sign). No transition metal's rate was checked, nor the slowing at low pressure.", "searched": {"starts_of_the_molecule": 32, "channels_ranked_by_the_learned_potential": 7, "saddles_sought": 0, "saddles_that_it_found": 0}, "doubts": ["A molecule with a ring or a multiple bond often falls apart fastest by a shift of hydrogen, a retro-ene step or its ring's opening, which the total lacks."], "channels": [{"reaction": "cyclo[C(CHCHO)CHCHCHCH] → cyclo[C(CHCO)CHCHCHCH] + H", "how": "a covalent bond breaks", "products_less_the_molecule": {"enthalpy_at_298_K_kJ_per_mol": {"ωB97M-V": 302.3, "PBE0-D3(BJ)": 289.7, "r²SCAN-D4": 282.9, "ωB97M(2)": 310.8, "CCSD(T)": 322.9}, "agreement": "They agree on its sign, and span 40 kJ/mol, or 13% of ωB97M-V's.", "the_same_in_plane_waves": {"rev-vdW-DF2": 297.2, "r²SCAN+rVV10": 283.5, "optB88-vdW": 297.2, "RPBE": 275.5}, "PBE0-D3(BJ)_entropy_at_298_K_and_1_bar_J_per_mol_K": 119}, "ceiling_on_the_forward_rate_at_300_°C": {"log10_per_s_in_100_Pa_of_N2": {"ωB97M-V": -10.7, "PBE0-D3(BJ)": -9.5, "r²SCAN-D4": -8.9, "ωB97M(2)": -11.4, "CCSD(T)": -12.5}, "in_ωB97M-V": {"at_high_pressure": {"log10_per_s": -10.7, "Arrhenius_energy_kJ_per_mol": 304, "log10_of_the_prefactor_per_s": 17.1}, "log10_of_the_share_of_10_Pa_of_this_reactant_that_this_step_alone_would_split_at_equilibrium": -8.6}}}], "these_channels_together": {"conditions": "10 Pa of the vapour in 100 Pa of N2. In ωB97M-V at 300 °C the fastest is cyclo[C(CHCHO)CHCHCHCH] → cyclo[C(CHCO)CHCHCHCH] + H, which has only a ceiling. It's for single molecules, with no oligomer counted.", "fastest_of_them_at_300_°C": "the same in every method", "log10_of_the_ceiling_on_the_forward_rate_per_s": {"100 °C": {"ωB97M-V": -25.5, "PBE0-D3(BJ)": -23.7, "r²SCAN-D4": -22.8, "ωB97M(2)": -26.7, "CCSD(T)": -28.4}, "200 °C": {"ωB97M-V": -16.5, "PBE0-D3(BJ)": -15.1, "r²SCAN-D4": -14.4, "ωB97M(2)": -17.5, "CCSD(T)": -18.8}, "300 °C": {"ωB97M-V": -10.7, "PBE0-D3(BJ)": -9.5, "r²SCAN-D4": -8.9, "ωB97M(2)": -11.4, "CCSD(T)": -12.5}, "400 °C": {"ωB97M-V": -6.5, "PBE0-D3(BJ)": -5.6, "r²SCAN-D4": -5.0, "ωB97M(2)": -7.2, "CCSD(T)": -8.1}}, "spread_across_methods_in_powers_of_ten": {"100 °C": 5.6, "200 °C": 4.4, "300 °C": 3.6, "400 °C": 3.1}, "°C_at_which_the_ceiling_on_the_forward_rate_reaches_0.01_per_s": {"ωB97M-V": 560, "PBE0-D3(BJ)": 525, "r²SCAN-D4": 505, "ωB97M(2)": 585, "CCSD(T)": 615}, "°C_at_which_cyclo[C(CHCHO)CHCHCHCH] → cyclo[C(CHCO)CHCHCHCH] + H_alone_would_split_1%_of_10_Pa_of_its_reactant_at_equilibrium": {"ωB97M-V": "over 800", "PBE0-D3(BJ)": 765, "r²SCAN-D4": 740, "ωB97M(2)": "over 800", "CCSD(T)": "over 800"}}, "species": [{"species": "cyclo[C(CHCHO)CHCHCHCH]", "spin_in_ωB97M-V": "singlet", "in_PBE0-D3(BJ)": {"bond_lengths_Å": {"C–O": [1.21], "C–H": [1.08, 1.11], "C–C": [1.34, 1.46, 1.47]}, "dipole_moment_D": 3.41, "highest_filled_level_eV": -6.96, "orbital_gap_eV": 3.88, "zero_point_energy_kJ_per_mol": 284.2, "entropy_at_298_K_J_per_mol_K": 343, "atoms_Å": "O 0.000 0.000 0.000; C -0.912 0.380 -0.693; H -1.878 0.675 -0.243; C -0.820 0.478 -2.149; H 0.132 0.185 -2.581; C -1.826 0.899 -2.937; C -3.174 1.333 -2.545; H -3.554 1.375 -1.537; C -3.835 1.663 -3.668; H -4.852 2.022 -3.727; C -2.953 1.460 -4.827; H -3.236 1.650 -5.853; C -1.764 1.007 -4.396; H -0.896 0.757 -4.987"}}, {"species": "H", "spin_in_ωB97M-V": "doublet"}, {"species": "cyclo[C(CHCO)CHCHCHCH]", "spin_in_ωB97M-V": "doublet", "in_PBE0-D3(BJ)": {"bond_lengths_Å": {"C–O": [1.15], "C–C": [1.33, 1.36, 1.37, 1.42, 1.43, 1.44, 1.46], "C–H": [1.08]}, "atoms_Å": "O 0.000 0.000 0.000; C -0.541 -0.843 0.568; C -1.167 -1.820 1.216; H -1.578 -2.601 0.586; C -1.302 -1.861 2.627; C -0.808 -0.896 3.577; H -0.260 0.003 3.332; C -1.161 -1.330 4.817; H -0.944 -0.838 5.754; C -1.888 -2.584 4.679; H -2.291 -3.160 5.500; C -1.970 -2.898 3.353; H -2.444 -3.761 2.911"}}], "relaxed_again_in_plane_waves": {"method": "From the same search, relaxed in rev-vdW-DF2 with the spin held, and with vibrations by finite differences. Its entropy is harmonic, at 1 bar, with softer modes raised to 50 cm⁻¹.", "species": [{"species": "cyclo[C(CHCHO)CHCHCHCH]", "in_rev-vdW-DF2": {"spin": "singlet", "entropy_at_298_K_J_per_mol_K": 349, "wavenumbers_cm⁻¹_(imaginary_as_negative)": "86 162 182 249 409 429 521 622 695 743 767 784 878 890 904 914 976 981 1060 1075 1093 1151 1259 1295 1347 1374 1486 1562 1623 1674 2820 3071 3121 3131 3149 3162"}}]}, "run_times": ["search over shapes, conformers and spins, with the learned potential OrbMol-v2, 2 runs (13 to 14 atoms): 28 to 45 s each on 4 vCPUs (AMD EPYC, Intel Xeon).", "rev-vdW-DF2 relaxations and vibrations in plane waves, in the DFT code (14 atoms): 2,469 s on 8 vCPUs (Intel Xeon).", "single points in four functionals in plane waves, in the DFT code, 4 runs (1 to 14 atoms): 71 to 376 s each on 8 vCPUs (AMD EPYC, Intel Xeon).", "PBE0-D3(BJ) relaxations and vibrations, in the DFT code (14 atoms): 59 s on 8 vCPUs (Intel Xeon).", "single points in four functionals, with PBE0's charges and bond orders, in the DFT code (14 atoms): 70 s on 8 vCPUs (Intel Xeon).", "survey of the ways to fall apart, with the learned potential OrbMol-v2 (14 atoms): 37 s on 4 vCPUs (AMD EPYC).", "CCSD(T) in a triple-zeta basis, and MP2 in a quadruple-zeta one, in the DFT code, 2 runs (13 to 14 atoms): 214 to 456 s each on 16 vCPUs (AMD EPYC, Intel Xeon).", "PBE0-D3(BJ) relaxations and vibrations, in the DFT code, 2 runs (1 to 13 atoms): 3 to 127 s each on 4 vCPUs (AMD EPYC, Intel Xeon).", "single points in four functionals, with PBE0's charges and bond orders, in the DFT code, 2 runs (1 to 13 atoms): 4 to 162 s each on 4 vCPUs (AMD EPYC, Intel Xeon).", "CCSD(T) in a triple-zeta basis, and MP2 in a quadruple-zeta one, in the DFT code (1 atoms): 2 s on 4 vCPUs (AMD EPYC)."]}